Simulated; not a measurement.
{"formula": "Ca2Pd4Ga3Sn", "space_group": "P-4m2", "property": "electric field gradients and quadrupole couplings", "method": {"name": "r²SCAN", "program": "our DFT code", "known_error": "In our tests on 74 crystals, 83 quadrupole couplings of various elements lay typically 10% from the measured ones, and within 25% four times in five, though small ones can be far off."}, "notes": ["The gradients are for atoms at rest. Vzz is the tensor's principal value of largest size. A coupling is the size of eQVzz/h, for the isotope's tabulated quadrupole moment Q (Stone, IAEA, INDC(NDS)-0833, 2021). A site's number counts its element's sites in the structure's order.", "Spin–orbit coupling is left out, which can move the gradients at and beside Sn. In our tests it moved some heavy elements' by next to nothing, and Bi's in Bi₂Se₃ by over half."], "caution": "Some of these results are doubtful; see the notes after them.", "structure": {"cell": {"a": 4.327, "c": 10.49}, "sites": [["Ca", "2g", 0, 0.5, 0.2421], ["Pd", "1a", 0, 0, 0], ["Pd", "1b", 0.5, 0.5, 0], ["Pd", "2g", 0, 0.5, 0.6451], ["Ga", "1c", 0.5, 0.5, 0.5], ["Ga", "2g", 0, 0.5, 0.8793], ["Sn", "1d", 0, 0, 0.5]], "relaxed_in": "r²SCAN", "starting_structure": "a calculated one from the Alexandria database"}, "values": {"sites": {"Ca": {"Vzz_1e21_V_per_m2": 0.82, "asymmetry": 0.25, "isotope": "43Ca", "quadrupole_coupling_size_MHz": 0.813, "highest_NQR_line_MHz": 0.173}, "Pd1": {"Vzz_1e21_V_per_m2": 6.58, "asymmetry": 0.0, "isotope": "105Pd", "quadrupole_coupling_size_MHz": 105, "highest_NQR_line_MHz": 31.5}, "Pd2": {"Vzz_1e21_V_per_m2": 6.36, "asymmetry": 0.0, "isotope": "105Pd", "quadrupole_coupling_size_MHz": 101, "highest_NQR_line_MHz": 30.4}, "Pd3": {"Vzz_1e21_V_per_m2": 3.15, "asymmetry": 0.41, "isotope": "105Pd", "quadrupole_coupling_size_MHz": 50.3, "highest_NQR_line_MHz": 14.6}, "Ga1": {"Vzz_1e21_V_per_m2": -2.7, "asymmetry": 0.0, "Vzz_axis": "along c", "isotope": "69Ga", "quadrupole_coupling_size_MHz": 11.1, "highest_NQR_line_MHz": 5.57}, "Ga2": {"Vzz_1e21_V_per_m2": -4.12, "asymmetry": 0.01, "Vzz_axis": "along c (towards a neighbouring Pd)", "isotope": "69Ga", "quadrupole_coupling_size_MHz": 17.0, "highest_NQR_line_MHz": 8.52}, "Sn": {"Vzz_1e21_V_per_m2": -11.2, "asymmetry": 0.0}}}, "ground_state": {"method": "r²SCAN", "program": "our DFT code", "energy_above_hull_meV_per_atom": 39, "magnetic_order": "none"}, "notes_on_the_results": {"notes": ["By Löwdin's projections, Ga1's p orbital along the axis of Vzz holds 0.85 electrons, and the two across it 0.71 each on average; Ga2's p orbital along the axis of Vzz holds 0.83 electrons, and the two across it 0.75 each on average. These counts move charge from anions to cations, so they compare only between sites with like neighbours, and to about 0.03 electron. In our tests an imbalance of under 0.2 electron followed the gradient poorly.", "The gradient at Pd1, Pd2 and Pd3 is what is left of large parts that cancel. In our repeats of gradients over 0.3 × 10²¹ V/m² that passed our other checks, our DFT code's and VASP's sizes differed by over a quarter at 3 of 36 sites of Pd and 12 of 55 of Pt.", "At Ca, Pd1, Pd2, Pd3 and Sn, a coarser mesh of k-points may change the gradient by up to a quarter, or by 0.04 × 10²¹ V/m² where it is small."]}, "run_times": {"this_property": ["Our DFT code, r²SCAN single point with electric field gradients (10 atoms, 1,960 k-points): 26 s on 16 vCPUs (AMD EPYC).", "Our DFT code, r²SCAN single point with electric field gradients (10 atoms, 968 k-points): 49 s on 4 vCPUs (AMD EPYC).", "Our DFT code, r²SCAN single point (10 atoms, 432 k-points): 31 s on 4 vCPUs (AMD EPYC).", "Together these used 12 vCPU-minutes."]}}